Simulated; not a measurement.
{"material": "Sr(001) on Zr-ended ZrB₂(0001) (aluminium diboride structure)", "family": "metal films on borides", "design": {"metal": "Sr(001)", "substrate": "ZrB2(0001):Zr"}, "interface": "Sr(001) on Zr-ended ZrB₂(0001) (aluminium diboride structure)", "metal_structure": "fcc", "model": "A clean film on a clean face, at 0 K. It is strained to a common cell with at least six of its atoms to a layer, and never to a smaller one or a multiple of that, even where the two lattices match, so it usually meets the face at many different sites. The work of adhesion is the work to part them, or twice the metal's surface energy if that is less. The contact angle follows from it by the Young–Dupré equation.", "method": "r²SCAN+rVV10 with PAW at 450 eV, in the DFT code. The learned potential PET-MAD searched for the face's reconstruction and the film's placing, and DFT relaxed the lowest that it found, with the ceramic's lower half held and the film's outer layers rigid. There is no dipole correction. Each material's crystal and surface energy, and an insulator's band edges, were calculated once beforehand, and aren't among this design's timed runs.", "check_against_measurements": {"summary": "The work of adhesion was compared with published wetting, mostly read at second hand (Samsonov 1973, Passerone 2006 and 2007, and others). Nearly all is of liquid drops, whose works were divided by 0.78, the median ratio of the liquids' measured tensions to the calculated surface energies. On 18 pairs, changes were 1.21 J/m² off, against 1.36 for predicting none. All 18 were calculated to wet fully, though 13 were measured at over 90°, perhaps on oxidised faces. Each value is then twice the metal's surface energy, whatever the substrate. With one disputed pair, Cu on TiB₂, the method is no better than predicting no change. The height is unchecked. Those pairs are all on TiB₂, ZrB₂ and HfB₂, so the other borides are unchecked, as are films of Sb, Bi and compounds.", "properties": {"work of adhesion": {"bar": "missed, with an error in a change of 1.21 J/m² where at most 0.45 was allowed, and 55% of signs right where 80% were needed", "least_change_taken_as_resolved": "1.3 J/m²"}}}, "caution": "Some of these results are doubtful; see the notes after them.", "work_of_adhesion_J_per_m2": 0.84, "work_to_part_J_per_m2": 1.63, "work_to_part_before_sides_relax_J_per_m2": 1.67, "work_to_part_by_PET_MAD_J_per_m2": 1.53, "contact_angle_degrees": 0, "metal_surface_energy_J_per_m2": 0.42, "ceramic_surface_energy_mean_of_both_faces_J_per_m2": 4.35, "first_layer_above_highest_ceramic_atom_angstrom": 3.18, "first_layer_to_nearest_ceramic_atom": {"Sr–B": {"least_angstrom": 4.93, "mean_angstrom": 5.01}, "Sr–Zr": {"least_angstrom": 3.3, "mean_angstrom": 3.48}}, "area_angstrom2": 104.0, "film_principal_strains": [0.0046, -0.0619], "angle_as_laid_between_film_shortest_in_plane_bond_and_face_shortest_repeat_degrees": 0.0, "k_mesh": [3, 3, 1], "structure_relaxed_by_PET_MAD": {"cell_angstrom": [[-9.492, 0.0, 0.0], [3.164, -10.96, 0.0], [0.0, 0.0, 32.619]], "elements": ["B", "B", "B", "B", "B", "B", "B", "B", "B", "B", "B", "B", "B", "B", "B", "B", "B", "B", "B", "B", "B", "B", "B", "B", "Zr", "Zr", "Zr", "Zr", "Zr", "Zr", "Zr", "Zr", "Zr", "Zr", "Zr", "Zr", "B", "B", "B", "B", "B", "B", "B", "B", "B", "B", "B", "B", "B", "B", "B", "B", "B", "B", "B", "B", "B", "B", "B", "B", "Zr", "Zr", "Zr", "Zr", "Zr", "Zr", "Zr", "Zr", "Zr", "Zr", "Zr", "Zr", "B", "B", "B", "B", "B", "B", "B", "B", "B", "B", "B", "B", "B", "B", "B", "B", "B", "B", "B", "B", "B", "B", "B", "B", "Zr", "Zr", "Zr", "Zr", "Zr", "Zr", "Zr", "Zr", "Zr", "Zr", "Zr", "Zr", "Sr", "Sr", "Sr", "Sr", "Sr", "Sr", "Sr", "Sr", "Sr", "Sr", "Sr", "Sr", "Sr", "Sr", "Sr", "Sr", "Sr", "Sr", "Sr", "Sr", "Sr", "Sr", "Sr", "Sr"], "positions_angstrom": [[-4.745, -6.394, 5.5], [-6.327, -3.653, 5.5], [-7.909, -0.913, 5.5], [-1.581, -6.394, 5.5], [-3.163, -3.653, 5.5], [-4.745, -0.913, 5.5], [-3.163, -9.134, 5.5], [1.583, -6.394, 5.5], [0.001, -3.653, 5.5], [-1.581, -0.913, 5.5], [0.001, -9.134, 5.5], [-6.327, -9.134, 5.5], [-3.165, -7.306, 5.5], [-4.747, -4.566, 5.5], [-6.328, -1.826, 5.5], [-0.001, -7.306, 5.5], [-1.583, -4.566, 5.5], [-3.165, -1.826, 5.5], [-1.583, -10.046, 5.5], [-6.328, -7.306, 5.5], [-7.91, -4.566, 5.5], [-0.001, -1.826, 5.5], [1.581, -10.046, 5.5], [-4.746, -10.046, 5.5], [-4.746, -8.22, 7.142], [-6.328, -5.48, 7.142], [-7.91, -2.74, 7.142], [-1.582, -8.22, 7.142], [-3.164, -5.48, 7.142], [-4.746, -2.74, 7.142], [-3.164, -10.96, 7.142], [1.582, -8.22, 7.142], [0.0, -5.48, 7.142], [-1.582, -2.74, 7.142], [0.0, -10.96, 7.142], [-6.328, -10.96, 7.142], [-4.746, -6.394, 8.954], [-6.328, -3.653, 8.954], [-7.91, -0.913, 8.954], [-1.582, -6.394, 8.954], [-3.164, -3.653, 8.954], [-4.746, -0.913, 8.954], [-3.164, -9.134, 8.954], [1.582, -6.394, 8.954], [0.0, -3.653, 8.954], [-1.582, -0.913, 8.954], [0.0, -9.134, 8.954], [-6.328, -9.134, 8.954], [-3.164, -7.307, 8.954], [-4.746, -4.567, 8.954], [-6.328, -1.827, 8.954], [0.0, -7.307, 8.954], [-1.582, -4.567, 8.954], [-3.164, -1.827, 8.954], [-1.582, -10.047, 8.954], [-6.328, -7.307, 8.954], [-7.91, -4.567, 8.954], [0.0, -1.827, 8.954], [1.582, -10.047, 8.954], [-4.746, -10.047, 8.954], [-4.746, -8.217, 10.729], [-6.329, -5.478, 10.737], [-7.907, -2.742, 10.737], [-1.581, -8.218, 10.735], [-3.163, -5.479, 10.732], [-4.748, -2.738, 10.734], [-6.325, -0.0, 10.732], [1.578, -8.216, 10.732], [0.002, -5.479, 10.736], [-1.582, -2.74, 10.736], [-3.168, 0.004, 10.734], [-0.001, 0.001, 10.734], [-4.744, -6.394, 12.506], [-6.327, -3.653, 12.529], [-7.901, -0.916, 12.507], [-1.58, -6.393, 12.516], [-3.166, -3.653, 12.505], [-4.748, -0.912, 12.524], [-3.163, -9.132, 12.508], [1.582, -6.392, 12.527], [0.009, -3.658, 12.519], [-1.591, -0.907, 12.502], [-0.002, -9.13, 12.523], [-6.333, -9.125, 12.499], [-3.164, -7.304, 12.506], [-4.745, -4.565, 12.514], [-6.324, -1.826, 12.525], [0.0, -7.305, 12.526], [-1.577, -4.57, 12.509], [-3.171, -1.82, 12.511], [-1.582, -10.044, 12.521], [-6.329, -7.304, 12.512], [-7.907, -4.566, 12.53], [0.008, -1.83, 12.504], [1.572, -10.037, 12.508], [-4.741, -10.043, 12.496], [-4.744, -8.228, 14.243], [-6.303, -5.493, 14.247], [-7.904, -2.731, 14.298], [-1.598, -8.214, 14.254], [-3.158, -5.479, 14.251], [-4.73, -2.744, 14.267], [-6.333, 0.01, 14.263], [1.589, -8.222, 14.273], [-0.004, -5.482, 14.283], [-1.579, -2.732, 14.192], [-3.169, 0.006, 14.294], [-0.0, 0.007, 14.172], [-3.938, -7.002, 17.637], [-9.626, -8.697, 17.629], [-5.974, -10.667, 17.574], [-2.262, -12.314, 17.648], [-8.197, -14.381, 17.581], [-7.586, -5.002, 17.615], [-4.704, -4.205, 20.898], [-10.481, -6.018, 20.915], [-6.784, -7.852, 20.893], [-3.102, -9.667, 20.929], [-8.902, -11.508, 20.898], [-5.234, -13.322, 20.927], [-3.896, -6.944, 24.086], [-9.697, -8.77, 24.086], [-6.006, -10.597, 24.086], [-2.315, -12.424, 24.086], [-8.115, -14.251, 24.086], [-7.588, -5.117, 24.086], [-4.688, -4.204, 27.119], [-10.488, -6.03, 27.119], [-6.797, -7.857, 27.119], [-3.106, -9.684, 27.119], [-8.906, -11.51, 27.119], [-5.215, -13.337, 27.119]]}, "structure_relaxed_by_DFT": {"cell_angstrom": [[-9.492, 0.0, 0.0], [3.164, -10.96, 0.0], [0.0, 0.0, 32.619]], "elements": ["B", "B", "B", "B", "B", "B", "B", "B", "B", "B", "B", "B", "B", "B", "B", "B", "B", "B", "B", "B", "B", "B", "B", "B", "Zr", "Zr", "Zr", "Zr", "Zr", "Zr", "Zr", "Zr", "Zr", "Zr", "Zr", "Zr", "B", "B", "B", "B", "B", "B", "B", "B", "B", "B", "B", "B", "B", "B", "B", "B", "B", "B", "B", "B", "B", "B", "B", "B", "Zr", "Zr", "Zr", "Zr", "Zr", "Zr", "Zr", "Zr", "Zr", "Zr", "Zr", "Zr", "B", "B", "B", "B", "B", "B", "B", "B", "B", "B", "B", "B", "B", "B", "B", "B", "B", "B", "B", "B", "B", "B", "B", "B", "Zr", "Zr", "Zr", "Zr", "Zr", "Zr", "Zr", "Zr", "Zr", "Zr", "Zr", "Zr", "Sr", "Sr", "Sr", "Sr", "Sr", "Sr", "Sr", "Sr", "Sr", "Sr", "Sr", "Sr", "Sr", "Sr", "Sr", "Sr", "Sr", "Sr", "Sr", "Sr", "Sr", "Sr", "Sr", "Sr"], "positions_angstrom": [[-4.745, -6.394, 5.5], [-6.327, -3.653, 5.5], [-7.909, -0.913, 5.5], [-1.581, -6.394, 5.5], [-3.163, -3.653, 5.5], [-4.745, -0.913, 5.5], [-3.163, -9.134, 5.5], [1.583, -6.394, 5.5], [0.001, -3.653, 5.5], [-1.581, -0.913, 5.5], [0.001, -9.134, 5.5], [-6.327, -9.134, 5.5], [-3.165, -7.306, 5.5], [-4.747, -4.566, 5.5], [-6.328, -1.826, 5.5], [-0.001, -7.306, 5.5], [-1.583, -4.566, 5.5], [-3.165, -1.826, 5.5], [-1.583, -10.046, 5.5], [-6.328, -7.306, 5.5], [-7.91, -4.566, 5.5], [-0.001, -1.826, 5.5], [1.581, -10.046, 5.5], [-4.746, -10.046, 5.5], [-4.746, -8.22, 7.142], [-6.328, -5.48, 7.142], [-7.91, -2.74, 7.142], [-1.582, -8.22, 7.142], [-3.164, -5.48, 7.142], [-4.746, -2.74, 7.142], [-3.164, -10.96, 7.142], [1.582, -8.22, 7.142], [0.0, -5.48, 7.142], [-1.582, -2.74, 7.142], [0.0, -10.96, 7.142], [-6.328, -10.96, 7.142], [-4.746, -6.394, 8.954], [-6.328, -3.653, 8.954], [-7.91, -0.913, 8.954], [-1.582, -6.394, 8.954], [-3.164, -3.653, 8.954], [-4.746, -0.913, 8.954], [-3.164, -9.134, 8.954], [1.582, -6.394, 8.954], [0.0, -3.653, 8.954], [-1.582, -0.913, 8.954], [0.0, -9.134, 8.954], [-6.328, -9.134, 8.954], [-3.164, -7.307, 8.954], [-4.746, -4.567, 8.954], [-6.328, -1.827, 8.954], [0.0, -7.307, 8.954], [-1.582, -4.567, 8.954], [-3.164, -1.827, 8.954], [-1.582, -10.047, 8.954], [-6.328, -7.307, 8.954], [-7.91, -4.567, 8.954], [0.0, -1.827, 8.954], [1.582, -10.047, 8.954], [-4.746, -10.047, 8.954], [-4.746, -8.22, 10.732], [-6.329, -5.479, 10.738], [-7.908, -2.742, 10.736], [-1.581, -8.22, 10.739], [-3.163, -5.48, 10.735], [-4.747, -2.74, 10.738], [-6.326, -0.002, 10.737], [1.58, -8.219, 10.735], [0.001, -5.48, 10.738], [-1.582, -2.741, 10.735], [-3.166, 0.0, 10.735], [-0.001, -0.001, 10.733], [-4.743, -6.395, 12.504], [-6.332, -3.651, 12.519], [-7.904, -0.92, 12.506], [-1.58, -6.393, 12.513], [-3.164, -3.654, 12.505], [-4.746, -0.913, 12.519], [-3.164, -9.135, 12.506], [1.578, -6.393, 12.515], [0.006, -3.658, 12.515], [-1.59, -0.912, 12.497], [-0.001, -9.134, 12.516], [-6.331, -9.131, 12.495], [-3.165, -7.306, 12.506], [-4.744, -4.566, 12.508], [-6.328, -1.829, 12.519], [0.002, -7.306, 12.518], [-1.58, -4.569, 12.508], [-3.17, -1.823, 12.51], [-1.579, -10.05, 12.518], [-6.33, -7.307, 12.504], [-7.911, -4.565, 12.519], [0.005, -1.832, 12.498], [1.572, -10.043, 12.505], [-4.743, -10.047, 12.496], [-4.758, -8.233, 14.198], [-6.315, -5.49, 14.189], [-7.916, -2.731, 14.252], [-1.594, -8.219, 14.2], [-3.16, -5.477, 14.214], [-4.741, -2.753, 14.212], [-6.336, 0.01, 14.211], [1.599, -8.222, 14.22], [-0.011, -5.482, 14.236], [-1.574, -2.727, 14.167], [-3.158, -0.002, 14.25], [-0.008, -0.002, 14.144], [-3.976, -7.083, 17.45], [-9.586, -8.597, 17.426], [-6.043, -10.768, 17.424], [-2.208, -12.239, 17.42], [-8.218, -14.417, 17.437], [-7.531, -4.894, 17.426], [-4.694, -4.186, 20.767], [-10.49, -6.017, 20.788], [-6.795, -7.85, 20.768], [-3.097, -9.684, 20.785], [-8.899, -11.502, 20.779], [-5.211, -13.325, 20.81], [-3.898, -6.936, 23.99], [-9.699, -8.763, 23.99], [-6.007, -10.59, 23.99], [-2.316, -12.417, 23.99], [-8.117, -14.243, 23.99], [-7.589, -5.11, 23.99], [-4.689, -4.196, 27.023], [-10.49, -6.023, 27.023], [-6.798, -7.85, 27.023], [-3.107, -9.676, 27.023], [-8.908, -11.503, 27.023], [-5.216, -13.33, 27.023]]}, "work_of_adhesion_is_capped": "The calculated work to part is larger than the metal's own work of cohesion, so the work of adhesion is the latter. The work to part is the interface's, and a margin of under about 0.1 J/m² doesn't settle which would break first.", "notes_on_the_results": {"known_limit": "The work to part is the strained film's, while the metal's surface energy is the unstrained one. The contact angle, the cap on the work of adhesion and any interface energy therefore mix the two, and may be biased where the strain changes the film's area by over 5%, as it does in this cell. The size of that bias wasn't calculated. "}, "run_times": ["search of a film's placings with PET-MAD (132 atoms): 119 s on 16 vCPUs (AMD EPYC).", "r²SCAN+rVV10 relaxation of a slab, 5 runs (24 to 132 atoms): 54 to 355 s each on 16 vCPUs (AMD EPYC, Intel Xeon)."]}